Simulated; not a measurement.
{"formula": "BaAgPS4", "space_group": "I-4", "property": "effective masses", "method": {"name": "r²SCAN+rVV10 without spin–orbit coupling or phonons, as the bare bands' conductivity masses, averaged over each edge's carriers at 300 K", "program": "The DFT code and BoltzTraP2 26.3.1", "known_error": "In our tests against HSE06 with spin–orbit coupling, r²SCAN's mean masses were 8% off for the electrons of 12 semiconductors and 13% off for the holes of nine, which were mostly too light."}, "notes": ["A carrier's mass is the harmonic mean over directions.", "The distance to the next band is the least at one k-point, among the states within 0.1 eV of the edge.", "Coordinates of k are in the reciprocal axes of the conventional cell.", "The remaining notes are on the crystal's structure and ground state.", "r²SCAN+rVV10 puts Cu's and Ag's filled d levels too high, so such a compound's gap is typically 0.6 to 1.1 eV too narrow, and can close."], "structure": {"cell": {"a": 7.211, "c": 7.56}, "sites": [["Ag", "2a", 0, 0, 0], ["Ba", "2b", 0, 0, 0.5], ["P", "2c", 0, 0.5, 0.25], ["S", "8g", 0.1394, 0.295, 0.1162]], "relaxed_in": "r²SCAN+rVV10", "starting_structure": "a calculated one from the Alexandria database"}, "values": {"electron_mass_mₑ": 2.7, "electron_masses_by_direction_mₑ": {"in the ab plane": 3.1, "along c": 2.2}, "electron_density_of_states_mass_mₑ": 5.0, "effective_density_of_conduction_states_at_300_K_per_cm3": 2.8e+20, "conduction_bottom_at": "near k = (0.07, 0.87, 0)", "distance_to_the_next_conduction_band_eV": 0.61, "hole_mass_mₑ": 2.3, "hole_masses_by_direction_mₑ": {"in the ab plane": 1.9, "along c": 4.5}, "hole_density_of_states_mass_mₑ": 6.1, "effective_density_of_valence_states_at_300_K_per_cm3": 3.8e+20, "valence_top_at": "near k = (0.8, 0.19, 0.01)", "distance_to_the_next_valence_band_eV": 0.36}, "ground_state": {"method": "r²SCAN+rVV10", "program": "dft", "energy_above_hull_meV_per_atom": 140, "magnetic_order": "none"}, "run_times": {"this_property": ["r²SCAN+rVV10 single point with band energies, 2 runs (7 atoms, 4×4×4 k-mesh): 6 s (bands at 2 k-points) and 12 s (bands at 42 k-points) on 4 vCPUs (AMD EPYC).", "r²SCAN+rVV10 single point with band energies, 4 runs (7 atoms, 4×4×4 k-mesh): from 7 s (bands at 260 k-points) to 13 s (bands at 257 k-points) on 16 vCPUs (AMD EPYC), summing to 42 s.", "BoltzTraP2, band interpolation and Boltzmann transport (7 atoms, 4 bands, 531 irreducible k-points): 4 s on 4 vCPUs (AMD EPYC).", "Together these used 13 vCPU-minutes."]}}